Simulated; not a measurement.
{"formula": "La2Rh4GaAs3", "space_group": "P-4m2", "property": "plasma frequency and Fermi velocity", "method": {"name": "r²SCAN", "program": "The DFT code and BoltzTraP2 26.3.1", "known_error": "In our tests on 28 metals, its plasma frequencies missed the measured ones by 13% in the median and were mostly too high, most of all in the magnets Fe and FeSn, at 1.7 and 2.6 times the measured."}, "notes": ["BoltzTraP2 interpolated the bands from 972 irreducible k-points. The sums over the Fermi surface are at 300 K, without spin–orbit coupling. The plasma frequency is Drude's, unscreened. All electrons are taken to have one mean free path λ, which isn't calculated. Correlations that make electrons heavier are left out.", "These are the figures of the magnetic order that is given, and can change much with that order."], "caution": "The crystal's structure or ground state is in some doubt; see the notes after the results.", "structure": {"cell": {"a": 4.273, "c": 10.146}, "sites": [["La", "2g", 0, 0.5, 0.2543], ["Rh", "1a", 0, 0, 0], ["Rh", "1b", 0.5, 0.5, 0], ["Rh", "2g", 0, 0.5, 0.6258], ["Ga", "1c", 0.5, 0.5, 0.5], ["As", "1d", 0, 0, 0.5], ["As", "2g", 0, 0.5, 0.8673]], "relaxed_in": "r²SCAN", "starting_structure": "a calculated one from the Alexandria database"}, "values": {"plasma_frequency_eV": 3.12, "rms_fermi_velocity_1e5_m_per_s": 3.33, "resistivity_times_mean_free_path_1e-16_ohm_m2": 18.2, "lowest_plasma_frequency_eV": 1.55, "highest_plasma_frequency_eV": 3.66, "resistivity_times_mean_free_path_along_best_axis_1e-16_ohm_m2": 13.3, "resistivity_times_mean_free_path_along_worst_axis_1e-16_ohm_m2": 70.8}, "ground_state": {"method": "r²SCAN", "program": "dft", "energy_above_hull_meV_per_atom": 51, "magnetic_order": "antiferromagnetic", "kind_of_order_is_decided_in_this_method": false}, "notes_on_the_results": {"notes": ["The plasma frequency is 3.66 eV in the ab plane and 1.55 along c, with a root mean square of 3.12. On their own k-mesh, these sums have 0.62 states per eV and atom at the Fermi level.", "The resistivity times λ is 13.3 × 10⁻¹⁶ Ω m² in the ab plane and 70.8 along c, with a harmonic mean of 18.2.", "The remaining notes are on the crystal's structure and ground state.", "The magnetic order is undecided, since the lowest states are too close to rank with confidence. Only some starts reach its moments, and DFT often gives such a metal moments that the real one lacks, so this one's may not be real."]}, "run_times": {"this_property": ["r²SCAN single point with band energies, 12 runs (20 atoms, 256 k-points, spin-polarised): from 61 s (bands at 40 k-points) to 5.0 min (bands at 320 k-points) on 16 vCPUs (AMD EPYC), summing to 38 min.", "BoltzTraP2, band interpolation and Boltzmann transport, 5 runs (20 atoms): from 5 s (30 bands, 40 irreducible k-points) to 13 s (30 bands, 972 irreducible k-points) on 4 vCPUs (AMD EPYC), summing to 37 s.", "Together these used 10 vCPU-hours."]}}